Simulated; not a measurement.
{"formula": "GdC2", "space_group": "I4/mmm", "property": "magnetic moments under pressure", "method": {"name": "r²SCAN, from cells of slightly less and more volume with the shape and atoms relaxed, at 0 K", "program": "dft", "known_error": "In our tests of r²SCAN on three strongly magnetic metals, the net moment's fall with pressure was within 12% of the measured one in two of them, but three times too small in YFe₂, and in 29 crystals whose d ln m/d ln V was 1 or more, another meta-GGA found no magnetic order in half, and typically differed by a factor of two in the rest."}, "notes": ["The remaining notes are on the crystal's structure and ground state.", "A real form can lie above another if it is made at high pressure or temperature. DFT can also misrank two forms, as r²SCAN puts rutile above anatase, and hcp Co above bcc.", "r²SCAN can choose the wrong magnetic order in a metal."], "caution": "The crystal's structure or ground state is in some doubt; see the notes after the results.", "values": {"log_moment_slope_with_log_volume": 0.03, "hydrostatic_bulk_modulus_GPa": 108}, "structure": {"cell": {"a": 3.723, "c": 6.266}, "sites": [["Gd", "2a", 0, 0, 0], ["C", "4e", 0, 0, 0.397]], "relaxed_in": "r²SCAN", "starting_structure": "a calculated one from the Materials Project"}, "ground_state": {"method": "r²SCAN", "program": "dft", "energy_above_hull_meV_per_atom": 31, "magnetic_order": "antiferromagnetic"}, "notes_on_the_results": {"notes": ["With 2% less and more volume (steps of 0.02 in ln V), and the shape and atoms relaxed, in the same magnetic order, the pressure changes by +2.26 and −2.07 GPa, which is a bulk modulus of 108 GPa. Each 1% of volume changes a by 0.39% and c by 0.21%.", "The integral of the spin density's size, which is 2.40 μB per atom, changes by −0.06% when squeezed and by +0.05% when stretched, so d ln m/d ln V is 0.03.", "The remaining notes are on the crystal's structure and ground state.", "The crystal lies 31 meV per atom above another structure of this formula, one from our own calculations in space group Immm."]}, "run_times": {"this_property": ["r²SCAN relaxation in a fixed cell, 5 runs (6 atoms, 968 k-points, spin-polarised): from 7 s (1 step) to 14 s (4 steps) on 16 vCPUs (AMD EPYC), summing to 48 s."]}}